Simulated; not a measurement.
{"formula": "LaV3O9", "space_group": "P2_1/m", "property": "point defect", "of": {"defect": "La on V's site", "site": ["V", "2e", 0.7358, 0.25, 0.3487]}, "method": {"name": "HSE06 supercell at one k-point, with the atoms held where r²SCAN left them after a search in PBEsol, and corrected for its size", "program": "VASP 6.6.1, with our DFT code for the band gap and the permittivities, and pydefect 0.10.1 for the correction", "known_error": "This sort of defect wasn't checked systematically, but donors' levels deeper than 0.1 eV were 0.3 eV from measured ones on average, and anion vacancies' 0.5 eV; it binds localised holes less deeply than our study in r²SCAN, by up to 2 eV in the widest gaps."}, "notes": ["Where La has a partly filled d or f shell, its levels are less sure, since its structures and spins are r²SCAN's, and a hybrid too can misplace such a shell.", "In such a compound of V, HSE06's gap may be too wide as well as too narrow, and the levels' depths err with it.", "The remaining notes are on the crystal's structure and ground state.", "In our tests on thirteen oxides of pentavalent V, the gap in r²SCAN was from 13% narrower than the measured one to 30% wider, and more often wider."], "caution": "Some of these results are doubtful; see the notes after them.", "values": {"host_band_gap_eV": 4.2, "stable_charges": null, "transition_levels": [{"charges": "+4/+1", "above_valence_band_eV": null, "below_conduction_band_eV": null}, {"charges": "+1/0", "above_valence_band_eV": null, "below_conduction_band_eV": null}, {"charges": "0/-2", "above_valence_band_eV": 2.07, "below_conduction_band_eV": 2.13}]}, "structure": {"cell": {"a": 4.974, "b": 9.489, "c": 7.44, "beta": 100.25}, "sites": [["La", "2e", 0.0784, 0.25, 0.0009], ["V", "2e", 0.7358, 0.25, 0.3487], ["V", "4f", 0.4441, 0.5725, 0.3011], ["O", "2e", 0.0654, 0.25, 0.3532], ["O", "2e", 0.6141, 0.25, 0.125], ["O", "2e", 0.7165, 0.25, 0.723], ["O", "4f", 0.2227, 0.0089, 0.1442], ["O", "4f", 0.2817, 0.1096, 0.7815], ["O", "4f", 0.3883, 0.5926, 0.5598]], "relaxed_in": "r²SCAN", "starting_structure": "a calculated one from the Materials Project"}, "ground_state": {"method": "r²SCAN", "program": "our DFT code", "energy_above_hull_meV_per_atom": 14, "magnetic_order": "none"}, "notes_on_the_results": {"notes": ["Charges from +4 to −2 were calculated, in a supercell of 78 atoms whose images lie 9.5 Å apart. There, at one mean-value k-point, away from Γ, VASP relaxed 25 defect structures with PBEsol, and then, with r²SCAN, the best at each charge that the defect held. A relaxation stops, often at its first step in the second functional, once it is predicted to gain under 4 meV more in the first or 8 meV in the second, and that gain is counted. One that runs out of steps may have up to 50 meV left. The size correction (after Kumagai and Oba) uses a static permittivity of 10 to 20 by axis. Of two sites it is on the one that is lowest at a charge of −2, by 1.23 eV in PBEsol. Its other charges were started only there, and on another site its levels may differ.", "VASP then ran HSE06 on eight of the defect's structures and on the perfect cell, with the atoms held. Those are the states that were stable in r²SCAN or might become so, and the hybrid hasn't tested any other charge. The valence-band top is the perfect cell's highest level, moved by r²SCAN's step from its k-point to the true top, and the gap of 4.2 eV is HSE06's by our DFT code.", "The study in r²SCAN has these doubts. At a charge of +1, but for the move of the valence-band top to HSE06's, holes are bound hardly more deeply than in the perfect crystal, if at all, and may lie on the host. So that charge isn't counted. The closed shell at a charge of +2 came out unstable beside a stable open one, from whose structure it wasn't started. So a lower form or spin of it may have been missed, and its energy and levels aren't settled. By this method a hole also traps itself in the perfect crystal, by 0.57 eV, so no more than the rest of its depth binds it to the defect. Whether a charge more positive than 0 is stable isn't known, since that turns on an energy that this method can't give. The hybrid ran only on its structures, so a level beside a charge of +2 and +1 isn't settled here either.", "As the Fermi level rises through the gap, the defect's charge seems to go from +4 to +1, then 0, then −2. (+4/+1) isn't settled, and came out 0.90 eV above the valence-band top and 3.30 eV below the conduction-band bottom. It takes more than one electron at once (negative U), and there the charge +3 lies 0.53 eV higher and +2 lies 0.31 eV higher. (+1/0) isn't settled, and came out 1.68 eV above the valence-band top and 2.52 eV below the conduction-band bottom. (0/−2) lies 2.07 eV above the valence-band top and 2.13 eV below the conduction-band bottom. It takes more than one electron at once, but there the charge −1 lies 0.08 eV higher, so near that a negative U isn't shown.", "Counting from the valence-band top, the study from r²SCAN's energies, in the same gap, has (+4/+1) at 0.86 eV; (+1/0) at 1.35 eV; (0/−1) unsettled at 1.89 eV; (−1/−2) at 1.95 eV. That study's energy at a charge of −1 isn't plain r²SCAN's, whose self-interaction tends to spread a carrier. The trapped hole's energy is taken from its orbital, as calculated in the same structure without that carrier. Not all of that study's levels are settled.", "At a charge of −2, it has 5 O at 2.20 to 2.55 Å, where V had 4 O at 1.63 to 1.80 Å, and lies 1.2 Å off the site, and one O atom has moved 1.2 Å away from the defect's site. At a charge of 0, it has 7 O at 2.29 to 2.79 Å, where V had 4 O at 1.63 to 1.80 Å, and lies 1.1 Å off the site, and one O atom has moved 1.8 Å away from the defect's site. At a charge of +1, with one unpaired electron and 95% of the atoms' spin on two O, it has 8 O at 2.29 to 2.56 Å, where V had 4 O at 1.63 to 1.80 Å, and lies 1.1 Å off the site, and 3 O atoms have moved 0.7 to 0.9 Å off their sites. At a charge of +4, it has 7 O at 2.29 to 2.69 Å, where V had 4 O at 1.63 to 1.80 Å (of which 1 O is now 2.97 Å away), and lies 0.5 Å off the site, and 2 O atoms have moved 2.0 to 2.4 Å off their sites.", "At a charge of 0, HSE06 leaves a force of 1.7 eV/Å, net of any in the perfect cell, on an atom, so that state might gain up to some tenths of an eV by relaxing. With self-interaction taken out, the study in r²SCAN traps a hole 1.95 eV from the valence-band top, at a charge of −1. Methods can differ by half an eV or more on such a carrier, even on one structure.", "This La has no valence electron left to give once the defect's charge is −2, so at 0 and +4 the further holes are on the host's atoms, some of which may have formed a new bond. Only the nearest neighbours are listed, so longer bonds may be left out."]}, "run_times": {"this_property": ["Our DFT code, r²SCAN single point (26 atoms, 24 k-points): 10 s on 4 vCPUs (AMD EPYC).", "Our DFT code, HSE06 single point with band energies (26 atoms, 24 k-points, bands at 3 k-points): 2.2 min on 16 vCPUs (AMD EPYC).", "Our DFT code, r²SCAN single point with band energies (26 atoms, 63 k-points, bands at 4 k-points): 9 s on 16 vCPUs (AMD EPYC).", "Our DFT code, r²SCAN DFPT Γ-point phonons, permittivity and Born charges with their ground state (26 atoms, 48 k-points, further k-points of its own for the field's response): 98 s on 16 vCPUs (AMD EPYC).", "pydefect, finite-size charge corrections, 43 runs: 2 to 4 s each on 4 vCPUs (AMD EPYC), summing to 2.0 min.", "Its runs, timed or not, include those on the perfect crystal, and the semilocal search for the defect's structures."]}}